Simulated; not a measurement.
{"formula": "Nb6CoRu", "space_group": "Pm-3", "property": "magnetocrystalline anisotropy and orbital moments", "method": {"name": "r²SCAN with spin–orbit coupling, in the projected form, by second variation, summed by tetrahedra", "program": "dft", "known_error": "On 20 ferromagnetic metals in our tests, given their measured structures and orders, it had the measured easy direction for 16 and the anisotropy constant within a factor of two for 10, but another order can reverse its sign. r²SCAN has no unique form for spins that can tilt. On 60 random magnets with small cells, in the DFT code but with smearing, older PAW data and coarser k-meshes, the spin–orbit part in its multicollinear form, which we trust less, differed from the projected form's by a median of 21%, and had the other sign for 6. In the projected form, second variation came within 10% of self-consistent runs for 56 of the 58 of those that had both."}, "notes": ["The anisotropy is for 0 K, and includes the dipolar energy. We haven't tested the orbital moments against measurements.", "The remaining notes are on the crystal's structure and ground state.", "r²SCAN puts the magnetic metals Cr, Fe and Co too low in energy beside many of their compounds, so one that has been made can seem unstable, most of all where that element is among its competing phases.", "r²SCAN can give a metal moments that are too large, or that the real one lacks, and can choose the wrong order."], "values": {"anisotropy_constant_MJ_per_m3": 0.077, "anisotropy_energy_meV_per_magnetic_atom": 0.064, "easy_axis": "a", "hard_axis": "b", "direction_is_clear_of_the_k_point_error": true, "orbital_moments_μB": {"spins along a": {"Co": 0.096}, "spins along c": {"Co": 0.091}}}, "structure": {"cell": {"a": 5.11}, "sites": [["Nb", "6f", 0.25, 0, 0.5], ["Co", "1a", 0, 0, 0], ["Ru", "1b", 0.5, 0.5, 0.5]], "relaxed_in": "r²SCAN", "starting_structure": "a guess, made by putting other elements into a structure that a learned potential had relaxed, and scaling its cell"}, "ground_state": {"method": "r²SCAN", "program": "dft", "energy_above_hull_meV_per_atom": 41, "magnetic_order": "antiferromagnetic"}, "notes_on_the_results": {"notes": ["In the calculated order, spins are opposed in 2/3 of the Co–Co pairs at 5.11 Å and in 2/3 at 7.23 Å. The real crystal's pattern can be another.", "Spin–orbit coupling is added to the collinear state by second variation. In r²SCAN the spin moments within atomic spheres are Co ±1.54 μB.", "The easiest direction is a. Spins along c cost 0.064 meV per magnetic atom more, and along b, the hardest, 0.069. The barrier between the first two is K = 0.077 MJ/m³, to within about 0.015 from the k-points and how they are summed. The order has less symmetry than the crystal, and this is for the domain whose spins are reversed by the shortest step along b and kept by that along a.", "In meV per magnetic atom, the energy along c less that along a is made of +0.080 from spin–orbit coupling in second variation with smearing, −0.019 from removing the smearing and +0.003 from the dipolar fields between the atoms (without a sample's shape). Half the change in each element's spin–orbit energy is Nb −0.008, Co +0.056, Ru +0.030. That splits what two elements cause together equally between them, and would add up to the first part if second order were exact.", "Orbital moments are means over a site's atoms, projected on orthogonalised (Löwdin) atomic orbitals, in second variation, and positive where parallel to the atom's spin.", "The dipolar part is summed over the spin density of the run without spin–orbit coupling. It leaves out each atom's field on itself, taking an atom to be all the points that lie nearest to it.", "In its projected form, r²SCAN sees the spin density only along the direction that is being tested, so a tilt of the spins away from that direction has no exchange field.", "The finest k-mesh has 1,600 points. The directions' energies are summed on it by tetrahedra, which have no smearing but converge more slowly with the k-mesh. The density, the spin and orbital moments and the elements' shares have a Gaussian smearing of 0.1 eV. The PAW data and the cutoff, of 561 eV, are the defaults of the DFT code."]}, "run_times": {"this_property": ["r²SCAN single point (16 atoms, 200 k-points, spin-polarised): 83 s on 8 vCPUs (Intel Xeon).", "NumPy and SciPy, dipolar sum over the spin density: 14 s on 8 vCPUs (Intel Xeon).", "r²SCAN single point with force-theorem magnetic anisotropy, continued from the converged state (16 atoms, 200 k-points, 1,600-point k-mesh for the non-self-consistent bands, spin-polarised): 14 min on 8 vCPUs (Intel Xeon).", "Together these used 2.1 vCPU-hours."]}}